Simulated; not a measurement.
{"series": "Liners between two crystals of C54 TiSi2(001)", "what_changes": "the liner, which is one sheet, a film of about 1 nm, or a few such films", "about": "These values are gathered from the members' own records, and the series may have further members that aren't given here. A pair of members is compared in the methods that have both. The methods disagree on it if two put it in opposite orders, each by more than any stated margin, and it's otherwise too close to tell if one is within that margin. Signs are counted likewise. A percentage is null where the mean size is within the margin. Agreement between methods doesn't show that they're right.", "quantities": [{"quantity": "the specific resistance at 300 K, in fΩ m²", "methods_and_checks": [{"for": ["4 atomic planes of Mo(110)", "4 atomic planes of Mo2N(001)", "4 atomic planes of Ru(0001)", "4 atomic planes of Ta(110)", "4 atomic planes of Ti(0001)", "4 atomic planes of TiN(001)", "4 atomic planes of W(110)", "4 atomic planes of W2N(001)", "7 atomic planes of N-terminated TiN(111)", "7 atomic planes of N-terminated rock-salt TaN(111)", "7 atomic planes of Ta-terminated rock-salt TaN(111)", "7 atomic planes of Ti-terminated TiN(111)", "one sheet of graphene", "one sheet of h-BN"], "about": "Landauer transmission at zero bias between perfect leads, by plane-wave DFT, with every method on one structure. The value is 1/G − (1/G₁ + 1/G₂)/2, where G₁ and G₂ are the ballistic conductances of the two leads alone. This method missed its lab check. On sharp joins of 27 pairs of elemental metals, the main method differed from the resistances measured in cold, mostly sputtered multilayers by a factor of 1.8 on average, with 16 too high, and several off by over threefold. A magnet counted by a quarter of the sum of its two spins' resistances. Without the 4 pairs that mix most in those samples the mean factor was 1.6. Where two pairs' measurements differ by over 75%, it ordered them rightly 83% of the time. Through a layer of h-BN it was many orders of magnitude under the one measurement, whose transferred sheet may not have been in clean contact. We found no usable measurement for a conducting liner, a residue or a compound's join."}, {"for": ["about 10 Å of melt-quenched TaN", "about 10 Å of melt-quenched TiN"], "about": "Landauer transmission at zero bias between perfect leads, by plane-wave DFT, with every method on one structure. The value is 1/G − (1/G₁ + 1/G₂)/2, where G₁ and G₂ are the ballistic conductances of the two leads alone. Each quenched film is another random sample. In our first ten, a film's three samples spanned a median 19% in resistance, and 5% (but up to 42%) in rigid work. So a difference of that size between members may be chance, however well the methods agree on it. This method missed its lab check. On sharp joins of 27 pairs of elemental metals, the main method differed from the resistances measured in cold, mostly sputtered multilayers by a factor of 1.8 on average, with 16 too high, and several off by over threefold. A magnet counted by a quarter of the sum of its two spins' resistances. Without the 4 pairs that mix most in those samples the mean factor was 1.6. Where two pairs' measurements differ by over 75%, it ordered them rightly 83% of the time. Through a layer of h-BN it was many orders of magnitude under the one measurement, whose transferred sheet may not have been in clean contact. We found no usable measurement for a conducting liner, a residue or a compound's join."}], "members": [{"member": "4 atomic planes of Mo(110)", "note": "4:11:4 cells of TiSi2:Mo:TiSi2, with their closest rows 13° apart and strains of up to 2.6%.", "r²SCAN": 2.63, "PBEsol": 2.59, "LAK": 2.62}, {"member": "4 atomic planes of Mo2N(001)", "note": "7:8:7 cells of TiSi2:Mo2N:TiSi2, with their closest rows of metal or Si atoms 14° apart and strains of up to 2.0%.", "r²SCAN": 4.21, "PBEsol": 4.09, "LAK": 4.26}, {"member": "4 atomic planes of Ru(0001)", "note": "1:3:1 cells of TiSi2:Ru:TiSi2, with their closest rows 0° apart and strains of up to 1.4%.", "r²SCAN": 2.12, "PBEsol": 2.08, "LAK": 2.16}, {"member": "4 atomic planes of Ta(110)", "note": "4:10:4 cells of TiSi2:Ta:TiSi2, with their closest rows 4° apart and strains of up to 1.2%.", "r²SCAN": 2.82, "PBEsol": 2.72, "LAK": 2.75}, {"member": "4 atomic planes of Ti(0001)", "note": "7:19:7 cells of TiSi2:Ti:TiSi2, with their closest rows 11° apart and strains of up to 1.2%. r²SCAN's resistance is with spin, and with moments of up to 0.6 μB at or near the film. Without spin the same structure has 3.75 fΩ m² (12% less). PBEsol and LDA lost those moments, which may be an artefact of r²SCAN, so the value without spin is the one to compare across methods. In PBEsol and LDA: some or all of the moments that the run started with faded. The largest moment between the leads is 0.6 μB in r²SCAN, 0.0 μB in PBEsol and 0.0 μB in LDA. Other forms, in r²SCAN: 4.44 (0.01 J/m² higher).", "r²SCAN": 4.25, "PBEsol": 3.65, "LDA": 3.63}, {"member": "4 atomic planes of TiN(001)", "note": "5:12:5 cells of TiSi2:TiN:TiSi2, with their closest rows of metal or Si atoms 15° apart and strains of up to 3.9%. In r²SCAN, PBEsol and LAK: a crystal's potential in the slab strays from its bulk's by over 0.15 eV somewhere, so the slab may be too short.", "r²SCAN": 3.86, "PBEsol": 3.86, "LAK": 3.85}, {"member": "4 atomic planes of W(110)", "note": "4:11:4 cells of TiSi2:W:TiSi2, with their closest rows 13° apart and strains of up to 2.2%.", "r²SCAN": 2.91, "PBEsol": 2.86, "LAK": 2.96}, {"member": "4 atomic planes of W2N(001)", "note": "7:8:7 cells of TiSi2:W2N:TiSi2, with their closest rows of metal or Si atoms 14° apart and strains of up to 2.5%. The W2N is partly rebuilt, with its atoms 0.2 Å from its crystal's sites on average, and up to 3.1 Å.", "r²SCAN": 4.63, "PBEsol": 4.39, "LAK": 4.78}, {"member": "7 atomic planes of N-terminated TiN(111)", "note": "3:7:3 cells of TiSi2:TiN:TiSi2, with their closest rows of metal or Si atoms 18° apart and strains of up to 3.0%.", "r²SCAN": 2.99, "PBEsol": 2.85, "LAK": 3.04}, {"member": "7 atomic planes of N-terminated rock-salt TaN(111)", "note": "3:7:3 cells of TiSi2:TaN:TiSi2, with their closest rows of metal or Si atoms 18° apart and strains of up to 0.4%. At the TaN's face with the lower TiSi2, 1 of the outer plane's 7 Ta atoms in a repeat lies 0.8 Å out from its site, but not beyond the outer N plane's mean height. At the TaN's face with the lower TiSi2, the outer N atoms have slipped sideways, to lie nearly over the next N plane's, as in WC-type TaN. At the TaN's face with the upper TiSi2, 1 of the outer plane's 7 Ta atoms in a repeat lies 0.8 Å out from its site, but not beyond the outer N plane's mean height. At the TaN's face with the upper TiSi2, the outer N atoms have slipped sideways, to lie nearly over the next N plane's, as in WC-type TaN. Other forms, in r²SCAN: 3.72 (0.53 J/m² higher, the lowest with whole crystals) and 5.99 (0.56 J/m² higher, with whole crystals).", "r²SCAN": 6.88, "PBEsol": 6.32, "LAK": 7.23}, {"member": "7 atomic planes of Ta-terminated rock-salt TaN(111)", "note": "3:7:3 cells of TiSi2:TaN:TiSi2, with their closest rows of metal or Si atoms 18° apart and strains of up to 0.4%. These values are for the TaN's ideal Ta face. The lowest form that we found with N moved out from beneath such a face (2 N at the lower face and 2 N at the upper face, where each plane has 7 sites) is 0.50 J/m² lower in r²SCAN (6% of the two interfaces' summed works). Its resistance in fΩ m² is 4.76 in r²SCAN, 4.68 in PBEsol and 4.73 in LAK.", "r²SCAN": 3.91, "PBEsol": 3.75, "LAK": 3.99}, {"member": "7 atomic planes of Ti-terminated TiN(111)", "note": "3:7:3 cells of TiSi2:TiN:TiSi2, with their closest rows of metal or Si atoms 18° apart and strains of up to 3.0%.", "r²SCAN": 3.14, "PBEsol": 3.21, "LAK": 3.08}, {"member": "about 10 Å of melt-quenched TaN", "note": "The film is disordered, apart from any layering: in its most ordered slice of 16 heavy atoms, the strongest Bragg peak off the normal has 0.81 of a lattice's amplitude, against 0.69 for random places. Of its 33 N atoms, the lower lead bonds to 4 and the upper to 3. Other samples, in r²SCAN: 6.24 (0.45 J/m² higher) and 4.71 (0.75 J/m² higher).", "r²SCAN": 6.38, "PBEsol": 6.12, "LAK": 6.41}, {"member": "about 10 Å of melt-quenched TiN", "note": "The film is disordered, apart from any layering: in its most ordered slice of 16 heavy atoms, the strongest Bragg peak off the normal has 0.80 of a lattice's amplitude, against 0.70 for random places. Of its 36 N atoms, the lower lead bonds to 5 and the upper to 6. Other samples, in r²SCAN: 5.22 (0.12 J/m² higher) and 5.48 (0.45 J/m² higher).", "r²SCAN": 5.85, "PBEsol": 5.73, "LAK": 5.86}, {"member": "one sheet of graphene", "note": "1:4:1 cells of TiSi2:C:TiSi2, with their closest rows (zigzag in the sheet) 29° apart and strains of up to 1.8%. Other forms, in r²SCAN: 6.61 (0.03 J/m² higher).", "r²SCAN": 8.12, "PBEsol": 7.44, "LAK": 8.47}, {"member": "one sheet of h-BN", "note": "1:4:1 cells of TiSi2:BN:TiSi2, with their closest rows (zigzag in the sheet) 29° apart and strains of up to 2.8%.", "r²SCAN": 7.71, "PBEsol": 6.72, "LAK": 8.53}], "agreement": {"margin": 0.02, "all methods": {"on_each_member's_sign": {"agree": 16, "disagree": 0}, "on_each_pair's_order": {"agree": 114, "disagree": 5, "too_close_to_tell": 1}}, "PBEsol against r²SCAN": {"on_each_member's_sign": {"agree": 16, "disagree": 0}, "on_each_pair's_order": {"agree": 115, "disagree": 4, "too_close_to_tell": 1}, "mean_difference": -0.252, "mean_absolute_difference_as_percent_of_the_mean_size": 5.8, "mean_absolute_difference_in_changes_between_members_as_percent_of_their_mean_size": 14.5}, "LAK against r²SCAN": {"on_each_member's_sign": {"agree": 15, "disagree": 0}, "on_each_pair's_order": {"agree": 104, "disagree": 1}, "mean_difference": 0.122, "mean_absolute_difference_as_percent_of_the_mean_size": 3.1, "mean_absolute_difference_in_changes_between_members_as_percent_of_their_mean_size": 9.6}}}, {"quantity": "the work of adhesion (the least, where several interfaces were parted), in J/m²", "methods_and_checks": ["Plane-wave DFT, at 0 K, with the other methods as single points. Works of adhesion missed our lab check, on 12 similar pairs, nearly all with Cu. Clean cells at 0 K differed from the measurements, most of which were made hot, by 99% of their size on average (10 too high)."], "members": [{"member": "4 atomic planes of Mo(110)", "note": "4:11:4 cells of TiSi2:Mo:TiSi2, with their closest rows 13° apart and strains of up to 2.6%.", "r²SCAN": 4.1, "PBEsol": 4.33, "RPBE": 3.53}, {"member": "4 atomic planes of Mo2N(001)", "note": "7:8:7 cells of TiSi2:Mo2N:TiSi2, with their closest rows of metal or Si atoms 14° apart and strains of up to 2.0%.", "r²SCAN": 3.08, "PBEsol": 3.34, "RPBE": 2.52}, {"member": "4 atomic planes of Ru(0001)", "note": "1:3:1 cells of TiSi2:Ru:TiSi2, with their closest rows 0° apart and strains of up to 1.4%.", "r²SCAN": 4.92, "PBEsol": 5.16, "RPBE": 4.21}, {"member": "4 atomic planes of Ta(110)", "note": "4:10:4 cells of TiSi2:Ta:TiSi2, with their closest rows 4° apart and strains of up to 1.2%.", "r²SCAN": 4.27, "PBEsol": 4.37, "RPBE": 3.67}, {"member": "4 atomic planes of Ti(0001)", "note": "7:19:7 cells of TiSi2:Ti:TiSi2, with their closest rows 11° apart and strains of up to 1.2%.", "r²SCAN": 3.73, "PBEsol": 3.99, "RPBE": 3.26}, {"member": "4 atomic planes of TiN(001)", "note": "5:12:5 cells of TiSi2:TiN:TiSi2, with their closest rows of metal or Si atoms 15° apart and strains of up to 3.9%.", "r²SCAN": 1.61, "PBEsol": 1.69, "RPBE": 1.09}, {"member": "4 atomic planes of W(110)", "note": "4:11:4 cells of TiSi2:W:TiSi2, with their closest rows 13° apart and strains of up to 2.2%.", "r²SCAN": 4.29, "PBEsol": 4.46, "RPBE": 3.7}, {"member": "4 atomic planes of W2N(001)", "note": "7:8:7 cells of TiSi2:W2N:TiSi2, with their closest rows of metal or Si atoms 14° apart and strains of up to 2.5%. The W2N is partly rebuilt, with its atoms 0.2 Å from its crystal's sites on average, and up to 3.1 Å.", "r²SCAN": 3.63, "PBEsol": 3.79, "RPBE": 2.99}, {"member": "7 atomic planes of N-terminated TiN(111)", "note": "3:7:3 cells of TiSi2:TiN:TiSi2, with their closest rows of metal or Si atoms 18° apart and strains of up to 3.0%.", "r²SCAN": 2.69, "PBEsol": 3.31, "RPBE": 2.08}, {"member": "7 atomic planes of N-terminated rock-salt TaN(111)", "note": "3:7:3 cells of TiSi2:TaN:TiSi2, with their closest rows of metal or Si atoms 18° apart and strains of up to 0.4%. At the TaN's face with the lower TiSi2, 1 of the outer plane's 7 Ta atoms in a repeat lies 0.8 Å out from its site, but not beyond the outer N plane's mean height. At the TaN's face with the lower TiSi2, the outer N atoms have slipped sideways, to lie nearly over the next N plane's, as in WC-type TaN. At the TaN's face with the upper TiSi2, 1 of the outer plane's 7 Ta atoms in a repeat lies 0.8 Å out from its site, but not beyond the outer N plane's mean height. At the TaN's face with the upper TiSi2, the outer N atoms have slipped sideways, to lie nearly over the next N plane's, as in WC-type TaN. Its work is counted to the lower of two forms of the bare TaN, rebuilt or as cut, and so needn't be that of a quick cleavage. No cut within the TaN was tried, and one may be weaker.", "r²SCAN": 1.95, "PBEsol": 2.36, "RPBE": 1.33}, {"member": "7 atomic planes of Ta-terminated rock-salt TaN(111)", "note": "3:7:3 cells of TiSi2:TaN:TiSi2, with their closest rows of metal or Si atoms 18° apart and strains of up to 0.4%. These values are for the TaN's ideal Ta face. The lowest form that we found with N moved out from beneath such a face (2 N at the lower face and 2 N at the upper face, where each plane has 7 sites) is 0.50 J/m² lower in r²SCAN (6% of the two interfaces' summed works). Parting that form where it has such N takes 3.31 and 3.33 J/m² in r²SCAN, counted to bare TaN that keeps the moved N, and not to the ideal bare face, which mostly lies higher.", "r²SCAN": 4.38, "PBEsol": 4.56, "RPBE": 3.8}, {"member": "7 atomic planes of Ti-terminated TiN(111)", "note": "3:7:3 cells of TiSi2:TiN:TiSi2, with their closest rows of metal or Si atoms 18° apart and strains of up to 3.0%.", "r²SCAN": 3.87, "PBEsol": 4.02, "RPBE": 3.35}, {"member": "one sheet of graphene", "note": "1:4:1 cells of TiSi2:C:TiSi2, with their closest rows (zigzag in the sheet) 29° apart and strains of up to 1.8%.", "r²SCAN+rVV10": 0.49, "rev-vdW-DF2": 0.54, "vdW-DF-cx": 0.64}, {"member": "one sheet of h-BN", "note": "1:4:1 cells of TiSi2:BN:TiSi2, with their closest rows (zigzag in the sheet) 29° apart and strains of up to 2.8%.", "r²SCAN+rVV10": 0.54, "rev-vdW-DF2": 0.56, "vdW-DF-cx": 0.7}], "agreement": {"margin": 0.05, "all methods": {"on_each_member's_sign": {"agree": 14, "disagree": 0}, "on_each_pair's_order": {"agree": 62, "disagree": 0, "too_close_to_tell": 5}}, "PBEsol against r²SCAN": {"on_each_member's_sign": {"agree": 12, "disagree": 0}, "on_each_pair's_order": {"agree": 62, "disagree": 0, "too_close_to_tell": 4}, "mean_difference": 0.238, "mean_absolute_difference_as_percent_of_the_mean_size": 6.7, "mean_absolute_difference_in_changes_between_members_as_percent_of_their_mean_size": 13.3}, "RPBE against r²SCAN": {"on_each_member's_sign": {"agree": 12, "disagree": 0}, "on_each_pair's_order": {"agree": 65, "disagree": 0, "too_close_to_tell": 1}, "mean_difference": -0.582, "mean_absolute_difference_as_percent_of_the_mean_size": 16.4, "mean_absolute_difference_in_changes_between_members_as_percent_of_their_mean_size": 6.2}}}, {"quantity": "the least rigid work of separation that was found, in J/m²", "methods_and_checks": ["Plane-wave DFT, at 0 K, with the other methods as single points. Each quenched film is another random sample. In our first ten, a film's three samples spanned a median 19% in resistance, and 5% (but up to 42%) in rigid work. So a difference of that size between members may be chance, however well the methods agree on it. The stack is parted at the weakest rigid cut that was found, which may run through the film, along one of its faces or just inside a lead. The rigid work of separation leaves each half's atoms as they were. Works of adhesion missed our lab check, on 12 similar pairs, nearly all with Cu. Clean cells at 0 K differed from the measurements, most of which were made hot, by 99% of their size on average (10 too high)."], "members": [{"member": "about 10 Å of melt-quenched TaN", "note": "The film is disordered, apart from any layering: in its most ordered slice of 16 heavy atoms, the strongest Bragg peak off the normal has 0.81 of a lattice's amplitude, against 0.69 for random places. Of its 33 N atoms, the lower lead bonds to 4 and the upper to 3. The cut leaves the film whole, and tears 8 Si + 4 Ti from the upper lead. Other samples, in r²SCAN: 3.56 and 3.75.", "r²SCAN": 3.71, "PBEsol": 3.97, "RPBE": 3.2}, {"member": "about 10 Å of melt-quenched TiN", "note": "The film is disordered, apart from any layering: in its most ordered slice of 16 heavy atoms, the strongest Bragg peak off the normal has 0.80 of a lattice's amplitude, against 0.70 for random places. Of its 36 N atoms, the lower lead bonds to 5 and the upper to 6. The cut parts the whole film cleanly from the lower lead. Other samples, in r²SCAN: 3.40 and 3.46.", "r²SCAN": 3.38, "PBEsol": 3.62, "RPBE": 2.78}], "agreement": {"margin": 0.05, "all methods": {"on_each_member's_sign": {"agree": 2, "disagree": 0}, "on_each_pair's_order": {"agree": 1, "disagree": 0}}, "PBEsol against r²SCAN": {"on_each_member's_sign": {"agree": 2, "disagree": 0}, "on_each_pair's_order": {"agree": 1, "disagree": 0}, "mean_difference": 0.25, "mean_absolute_difference_as_percent_of_the_mean_size": 7.1, "mean_absolute_difference_in_changes_between_members_as_percent_of_their_mean_size": 6.1}, "RPBE against r²SCAN": {"on_each_member's_sign": {"agree": 2, "disagree": 0}, "on_each_pair's_order": {"agree": 1, "disagree": 0}, "mean_difference": -0.555, "mean_absolute_difference_as_percent_of_the_mean_size": 15.7, "mean_absolute_difference_in_changes_between_members_as_percent_of_their_mean_size": 27.3}}}]}